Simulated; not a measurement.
{"formula": "NiPdSi2", "space_group": "P2_1/m", "property": "dilute substitutional solute", "of": {"solute": "Ti"}, "method": {"name": "r²SCAN supercell, relaxed in a fixed cell and corrected for its strain", "program": "dft", "known_error": "In pure non-magnetic metals, plain r²SCAN missed 22 measured heats of solution by 0.13 eV on average and up to 0.5, 32 changes of volume by 0.6 Å³ and up to 3.8, with transition metals' the worst, and 18 bindings with a vacancy by 0.07 eV and up to 0.2, and all three heats at saturation were 0.3 to 0.7 eV too high; no compound was checked."}, "notes": ["One atom of Ti took the place of one of Ni or Pd or Si in a supercell of 64 atoms that repeats every 10.4 Å, and the atoms were relaxed in the fixed cell. Each of four unlike sites was calculated.", "No site between the atoms was calculated. Each relaxation kept its starting symmetry, so a lower form with less would have been missed. Zero-point motion and the entropy of vibrations are left out.", "An element's sites are numbered in the order in which the structure lists them."], "caution": "The crystal's structure or ground state is in some doubt; see the notes after the results.", "structure": {"cell": {"a": 5.359, "b": 3.41, "c": 5.86, "beta": 90.45}, "sites": [["Ni", "2e", 0.0071, 0.25, 0.3098], ["Pd", "2e", 0.5031, 0.25, 0.1958], ["Si", "2e", 0.1587, 0.25, 0.9208], ["Si", "2e", 0.704, 0.25, 0.578]], "relaxed_in": "r²SCAN", "starting_structure": "an ordered model of a disordered alloy, made by putting other elements into a structure from the Materials Project or the Crystallography Open Database and relaxing it with the learned potential PET-OMat"}, "values": {"replaces": "Ni", "heat_of_solution_from_its_element_eV": -0.18, "chemical_potential_of_the_replaced_atom_for_that_heat_from_its_element_eV": -0.87, "heat_of_solution_at_saturation_eV": 1.5, "change_of_volume_Å3_per_solute_atom": 7.9}, "ground_state": {"method": "r²SCAN", "program": "dft", "energy_above_hull_meV_per_atom": 38, "magnetic_order": "none"}, "notes_on_the_results": {"notes": ["Its heat of solution on Ni is −0.18 eV, counted from ω-Ti (space group P6/mmm, lower in r²SCAN than its usual form), so dissolving it gives off heat. That is for the growth of the host that favours the solute most, with a chemical potential, counted from the element at 0 K, of −0.87 eV for Ni, in equilibrium with solid NiSi₂ from the Materials Project and solid Pd₂Si from the Materials Project. It would be −0.07 eV on Pd, 0.15 eV on Si1 and 0.57 eV on Si2, in the growth that favours each. At saturation the heat on Ni is 1.50 eV, with chemical potentials, counted from the elements at 0 K, of −1.69 eV for Ti and −0.87 eV for Ni, in equilibrium with solid NiSi₂ from the Materials Project, solid Pd₂Si from the Materials Project and solid Ti₂Ni₃Si₄ (structure by analogy). That heat depends on how stable solid Ti₂Ni₃Si₄ really is, for which only a predicted structure was used. The higher that is, the less dissolves. The host lies 38 meV per atom above its competing phases, which set the chemical potentials. Its own atoms' are on average that much higher, and one element's may be several times that, which would shift the heats.", "Relaxing moves the nearest atoms: 6 Si by 0.06 to 0.23 Å outwards. By the cell's stress and the host's bulk modulus, each atom of Ti would swell the crystal by 7.9 Å³, or 59% of a mean atom's volume. For the fixed cell's strain, 0.03 eV has been taken off its energy there. The Ti has next to no moment.", "The remaining notes are on the crystal's structure and ground state.", "Another structure of this formula, one from the Materials Project in space group Pmc2_1, lies 9 meV per atom below the crystal."]}, "run_times": {"this_property": ["Choice of a supercell: 2 s on 16 vCPUs (AMD EPYC).", "r²SCAN single point, 11 runs: from 14 s (8 atoms, 1,440 k-points) to 5.4 min (64 atoms, 180 k-points) on 16 vCPUs (AMD EPYC), summing to 28 min.", "r²SCAN relaxation in a fixed cell, 8 runs (64 atoms, 3×3×3 k-mesh): from 54 s to 2.0 min (both of those: 4 steps) on 16 vCPUs (AMD EPYC), summing to 12 min.", "Together these used 11 vCPU-hours.", "Its runs, timed or not, include those on the perfect crystal, but not any shared ones behind its elements' energies and its competing phases."]}}